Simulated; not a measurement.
{"formula": "Y2RuGa4Ge2", "space_group": "I4/mmm", "property": "relaxed structure and formation energy", "method": {"name": "r²SCAN", "program": "dft", "known_error": "On alloys and other crystals with few anions or none in our tests, it missed measured formation enthalpies by 0.05 eV per atom and volumes by 1.5% on average. Its competing phases and elements may have used any of our builds. Put on one zero, their energies agreed within 0.13 meV per atom in nine of ten, but about one magnetic run in fifty ended in another state."}, "notes": ["A learned potential took the relaxation's first steps, and DFT finished it. No distortion of lower symmetry was looked for, except any that an order of spins or orbitals brings, so the crystal may be unstable against one.", "The hull is built from a list of measured and predicted phases of these elements, in the same method. Most of those were relaxed by a learned potential and then loosely by DFT, which in a few left the potential's cell as it was.", "In our tests the cohesive energies of 22 transition metals missed by 0.4 eV per atom on average, and a compound carries its elements' errors in proportion.", "The states at the Fermi level are averaged over about 0.1 eV.", "Our list of phases has no other structure of this formula, so none was compared."], "values": {"formation_energy_eV_per_atom": -0.632, "energy_above_hull_meV_per_atom": 13, "cohesive_energy_eV_per_atom": 4.37, "band_gap_eV": 0.0, "states_at_fermi_level_per_eV_per_atom": 0.38, "unenhanced_sommerfeld_coefficient_mJ_per_K2_per_mol_of_atoms": 0.89, "density_g_per_cm3": 6.69, "volume_Å3_per_atom": 19.39, "magnetic_order": "none", "dimensions_of_bonding": 3, "is_polar": false, "nearest_neighbours_Å": {"Ru–Ga": 2.5, "Ga–Ge": 2.89, "Y–Ge": 2.96}, "neighbours": {"Y": "5 Ge (1 at 2.96 and 4 at 2.99 Å) and 4 Ga at 3.04 Å", "Ru": "8 Ga at 2.50 Å [cube]", "Ga": "2 Ru at 2.50 Å, 5 Ga (1 at 2.69 and 4 at 2.98 Å), 2 Ge at 2.89 Å and 2 Y at 3.04 Å", "Ge": "4 Ga at 2.89 Å and 5 Y (1 at 2.96 and 4 at 2.99 Å)"}, "shortest_distances_of_other_pairs_Å": {"Y–Ru": 3.53}, "lowest_mixture_of_other_formulas": [{"formula": "RuGa3", "space_group": "P4_2/mnm", "share_of_atoms": 0.4, "formation_energy_eV_per_atom": -0.398, "structure_is_from": "the Materials Project"}, {"formula": "Y2Ge3", "space_group": "Fmmm", "share_of_atoms": 0.333, "formation_energy_eV_per_atom": -0.826, "structure_is_from": "our own calculations"}, {"formula": "YGa2", "space_group": "P6/mmm", "share_of_atoms": 0.167, "formation_energy_eV_per_atom": -0.773, "structure_is_from": "the Materials Project"}, {"formula": "Y3RuGa3Ge2", "space_group": "P-62m", "share_of_atoms": 0.1, "formation_energy_eV_per_atom": -0.813, "structure_is_from": "Alexandria"}], "energy_above_that_mixture_meV_per_atom": 13}, "structure": {"cell": {"a": 4.217, "c": 19.625}, "sites": [["Y", "4e", 0, 0, 0.1798], ["Ru", "2a", 0, 0, 0], ["Ga", "8g", 0, 0.5, 0.0685], ["Ge", "4e", 0, 0, 0.3305]], "relaxed_in": "r²SCAN", "before_relaxation": {"source": "a calculated one, made by putting other elements into a structure from the Materials Project or the Crystallography Open Database and relaxing it with the learned potential PET-OMat", "space_group": "I4/mmm", "cell": {"a": 4.231, "c": 19.907}, "sites": [["Y", "4e", 0, 0, 0.1808], ["Ru", "2a", 0, 0, 0], ["Ga", "8g", 0, 0.5, 0.0694], ["Ge", "4e", 0, 0, 0.3312]]}}, "notes_on_the_results": {"notes": ["The formation energy is relative to hcp Y (ferromagnetic in r²SCAN, unlike the real metal; the moments lower that metal by about 40 meV per Y atom), hcp Ru, α-Ga and diamond Ge.", "No lower state came from starting with parallel spins."]}, "run_times": {"relaxation_and_ground_state": ["The learned potential PET-MAD, first guess at the structure, which DFT may not use (9 atoms): 12 s on 4 vCPUs (Intel Xeon).", "r²SCAN single point, 5 runs (9 atoms): from 8 s (243 k-points, light settings) to 16 s (243 k-points, spin-polarised, light settings) on 4 vCPUs (AMD EPYC), summing to 62 s.", "r²SCAN relaxation (9 atoms, 243 k-points, 5 steps): 17 s on 4 vCPUs (AMD EPYC).", "r²SCAN single point with band energies (9 atoms, 256 k-points, bands at 119 k-points): 21 s on 4 vCPUs (AMD EPYC).", "Together these used 7.5 vCPU-minutes."]}}